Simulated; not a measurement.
{"formula": "Rb2NiCo2S4", "space_group": "Fmmm", "property": "effective masses", "method": {"name": "r²SCAN without spin–orbit coupling or phonons, as the bare bands' conductivity masses, averaged over each edge's carriers at 300 K", "program": "The DFT code and BoltzTraP2 26.3.1"}, "notes": ["A carrier's mass is the harmonic mean over directions.", "The distance to the next band is the least at one k-point, among the states within 0.1 eV of the edge.", "The moments are held in their order, which a real crystal may have lost at 300 K. Another order, even of nearly the same energy, can halve or double a heavy mass.", "Values are capped at 50 mₑ. A heavier mass is only rough, and the interpolation's noise can make it far too light.", "The remaining notes are on the crystal's structure and ground state.", "r²SCAN's large moments can open a gap in a chalcogenide or pnictide of Fe, Co or Ni that is really a metal, as FeSe is, though a real gap may also be over twice as wide.", "r²SCAN can choose the wrong magnetic order, or give one to a crystal that really has none."], "caution": "Some of these results are doubtful; see the notes after them.", "structure": {"cell": {"a": 5.77, "b": 9.896, "c": 14.026}, "sites": [["Rb", "8i", 0, 0, 0.3377], ["Ni", "4a", 0, 0, 0], ["Co", "8e", 0.25, 0.25, 0], ["S", "16m", 0, 0.1667, 0.1038]], "relaxed_in": "r²SCAN", "starting_structure": "a calculated one from the Open Quantum Materials Database"}, "values": {"electron_mass_mₑ": 6.7, "electron_masses_by_direction_mₑ": {"along b": 5.0, "along a": 5.4, "along c": 17}, "electron_density_of_states_mass_mₑ": 7.5, "effective_density_of_conduction_states_at_300_K_per_cm3": 5.2e+20, "distance_to_the_next_conduction_band_of_its_spin_eV": 0.0, "hole_mass_mₑ": 14, "hole_masses_by_direction_mₑ": {"along a": 5.9, "along b": 25, "along c": "over 50"}, "hole_density_of_states_mass_mₑ": 12, "effective_density_of_valence_states_at_300_K_per_cm3": 1e+21, "distance_to_the_next_valence_band_of_its_spin_eV": 0.17}, "ground_state": {"method": "r²SCAN", "program": "dft", "energy_above_hull_meV_per_atom": 38, "magnetic_order": "antiferromagnetic"}, "notes_on_the_results": {"notes": ["Holes: 5.90 mₑ along a, 25.0 along b and 240 along c, with a harmonic mean of 14.0. Their density-of-states mass, with all bands and valleys, is 11.8 mₑ. At the edge's own wavevector, the next band of its spin lies 0.47 eV lower. Among the states within 0.1 eV of the edge, that vertical distance falls to about 0.17 eV.", "The gap of these bands, 0.82 eV, is well under HSE06's, 2.32, but HSE06 can overstate the gaps of such compounds, so either may be the nearer.", "The magnetic cell is twice as large as the crystal's primitive cell. That folds the bands, so the next band can be the same one, brought from another wavevector."], "on_the_method": {"known_error": "We have no test on magnets or on bands as narrow as its electrons' and holes', whose masses depend strongly on the functional, and whose real carriers often hop as small polarons."}}, "run_times": {"this_property": ["r²SCAN single point with band energies, 7 runs (18 atoms, 96 k-points, spin-polarised): from 10 s (bands at 2 k-points) to 1.8 min (bands at 320 k-points) on 16 vCPUs, summing to 5.2 min.", "BoltzTraP2, band interpolation and Boltzmann transport (18 atoms, 18 bands, 457 irreducible k-points): 15 s on 4 vCPUs (AMD EPYC).", "Together these used 84 vCPU-minutes."]}}